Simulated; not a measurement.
{"material": "amorphous Si₁₂Ge₇Se₆₈S₁₃", "family": "selector and phase-change alloys", "design": {"base": "Se", "second": "Ge", "second_percent": 7, "third": "S", "third_percent": 13, "fourth": "Si", "fourth_percent": 12}, "nominal_atomic_percent": {"Ge": 7.0, "S": 13.0, "Se": 68.0, "Si": 12.0}, "method": "A learned potential (a NEP) cooled 6 melts of about 100 atoms (starting temperature 1200 K) at 0.7 K/ps, under 0.3 GPa, and another, PET-MAD, annealed them. r²SCAN+rVV10 then relaxed each glass's atoms and volume at 0 K. The melts were cooled under a load, which was chosen to bring six trial glasses near their measured densities. So fast a quench leaves more disorder than a real glass has, and the composition may really crystallise or unmix. VASP then calculated the cells in r²SCAN+rVV10 at one k-point, without spin. A cell counts as relaxed if no force is over 0.15 eV/Å. A learned potential proposes how the ions follow a strain or a field, and directions in which it slides are pinned. That can leave one cell's modulus a fifth too high. The moduli are Voigt's averages, an upper bound. Neighbours are counted within 0.4 Å of the sum of their covalent radii but not across four-membered rings, and their means are over the atoms. The mean bond length averages each kind of bond's median. The formation energy is from the elements' crystals and molecules, whose runs had their own cutoff and k-meshes, with no correction. The electrons' responses are plain r²SCAN's. The spectrum is of independent electrons on a finer mesh, with the empty bands raised by HSE06's shift. Tauc's line is fitted where α is 100,000 to 400,000 per cm. The index is at 1550 nm, from that spectrum alone. The index leaves out the defects' absorption, below the Tauc gap or under 0.25 eV in r²SCAN. A nearly gapless cell's index can be a fifth from the others'.", "check_against_measurements": {"summary": "Against measurements on chalcogenide films and glasses, this method's mean error, and its root-mean-square error in a change, were: density 3% low and 4% (32 cases, and 1 with no value); Young's modulus 14% low and 20% (32 cases); index 7% high and 11% (18 cases); dielectric constant κ 4% high and 24% (8 cases, and 2 with no value); Tauc gap 22% low and 29% (27 cases). Over amorphous materials of all sorts, they were 1% high and 2% for 50 bond lengths, and 1% high and 13% for 53 coordination numbers. Between like materials the Tauc gap did no better than predicting no change. There were too few cases to judge dielectric constant κ. No formation energy or thermal conductivity was compared.", "properties": {"density": {"bar": "met", "least_change_taken_as_resolved": "10%"}, "Young's modulus": {"bar": "missed, with an error in a change of 20%, against a bar of 13% and 44% for predicting no change", "least_change_taken_as_resolved": "22%"}, "refractive index": {"bar": "missed, with an error in a change of 11%, against a bar of 3.5% and 22% for predicting no change", "least_change_taken_as_resolved": "13%"}, "mean bond length": {"bar": "missed, with an error in a change of 2.7% among films, against a bar of 2% and 22% for predicting no change", "least_change_taken_as_resolved": "4%"}, "mean coordination number": {"bar": "missed, with an error in a change of 13% (15% among films), against a bar of 10% and 69% for predicting no change", "least_change_taken_as_resolved": "17%"}}, "failed": {"Tauc gap, between like materials": "an error in a change of 29%, against a bar of 9% and 24% for predicting no change"}}, "remarks": ["Tauc's line is fitted to the cells' mean r²SCAN spectrum of independent electrons, raised by that much, where α is 100,000 to 400,000 cm⁻¹."], "density_g_per_cm3": {"mean": 3.597, "standard_error": 0.02, "cells": 6}, "youngs_modulus_gpa": {"mean": 11.054, "standard_error": 0.31, "cells": 5}, "refractive_index": {"mean": 2.288, "standard_error": 0.014, "cells": 4}, "static_dielectric_constant": {"mean": 6.391, "standard_error": 0.084, "cells": 4}, "tauc_gap_ev": {"mean": 1.747, "standard_error": 0.053, "cells": 4}, "mean_coordination": {"mean": 2.38, "standard_error": 0.0, "cells": 6}, "mean_bond_length_angstrom": {"mean": 2.304, "standard_error": 0.001, "cells": 6}, "formation_energy_ev_per_atom": {"mean": -0.181, "standard_error": 0.003, "cells": 6}, "reuss_lower_bound_on_youngs_modulus_gpa": 9.022, "neighbours": {"Ge": {"S": {"number": 0.929, "median_distance_angstrom": 2.243}, "Se": {"number": 3.071, "median_distance_angstrom": 2.379}}, "S": {"Ge": {"number": 0.5, "median_distance_angstrom": 2.243}, "Se": {"number": 0.397, "median_distance_angstrom": 2.226}, "Si": {"number": 1.103, "median_distance_angstrom": 2.14}}, "Se": {"Ge": {"number": 0.316, "median_distance_angstrom": 2.379}, "S": {"number": 0.076, "median_distance_angstrom": 2.226}, "Se": {"number": 1.113, "median_distance_angstrom": 2.36}, "Si": {"number": 0.495, "median_distance_angstrom": 2.288}}, "Si": {"S": {"number": 1.194, "median_distance_angstrom": 2.14}, "Se": {"number": 2.806, "median_distance_angstrom": 2.288}}}, "spectrum": {"note": "Near and below the gap it includes the defect states that so fast a quench leaves.", "photon_energy_ev": [0.7, 1.2, 1.7, 2.2, 2.7, 3.2, 3.7, 4.2, 4.7], "epsilon_2": [0.0, 0.0, 0.013, 0.449, 2.006, 3.345, 4.306, 4.822, 4.822]}, "notes_on_the_results": {"remarks": ["Cell 1 gave no elastic constants. They came out unstable, which this method's noise can cause.", "HSE06's highest filled and lowest empty levels at Γ, which may be a defect's, lie 1.92, 2.08, 1.79, 2.03 eV apart in the cells. It puts the six levels on each side of the gap 0.68 eV further apart, on average, than r²SCAN does.", "The cells' own indices are 2.323, 2.268, 2.262, 2.298, and those cells' mean density is 3.598 g/cm³."]}, "run_times": ["melt and quench on a learned NEP in LAMMPS, and an anneal on PET-MAD-S 1.6, 6 runs (100 atoms): 1,399 to 1,495 s each on 4 vCPUs (AMD EPYC).", "r²SCAN+rVV10 relaxation in VASP, 6 runs (100 atoms): 438 to 1,115 s each on 16 vCPUs (AMD EPYC, Intel Xeon).", "r²SCAN response to a field in VASP, 4 runs (100 atoms): 1,103 to 2,213 s each on 16 vCPUs (AMD EPYC, Intel Xeon).", "r²SCAN+rVV10 force constants in VASP, 4 runs (100 atoms): 539 to 843 s each on 16 vCPUs (AMD EPYC, Intel Xeon).", "r²SCAN+rVV10 elastic constants in VASP, with no result: 1,137 s on 16 vCPUs (AMD EPYC).", "HSE06 levels in VASP, 4 runs (100 atoms): 191 to 354 s each on 16 vCPUs (AMD EPYC, Intel Xeon).", "r²SCAN optical spectrum in VASP, 4 runs (100 atoms): 413 to 1,045 s each on 16 vCPUs (AMD EPYC, Intel Xeon).", "r²SCAN+rVV10 elastic constants in VASP, 5 runs (100 atoms): 1,081 to 2,140 s each on 16 vCPUs (AMD EPYC, Intel Xeon)."]}